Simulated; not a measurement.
{"formula": "TiNiGe", "space_group": "F-43m", "property": "spin–orbit splittings at the band edges", "method": {"name": "r²SCAN with spin–orbit coupling", "program": "dft", "known_error": "In our tests on 11 semiconductors with no atom heavier than tellurium, r²SCAN's split-off energies were typically 5% under the measured ones (in Carrier and Wei, arXiv:cond-mat/0403409), while its gaps are usually too narrow, and its spin splittings have had only one test against measurement (Sakano et al., arXiv:1205.3005)."}, "notes": ["The bands, and so the gap, were made self-consistent with spin–orbit coupling, with no atom moved.", "The remaining notes are on the crystal's structure and ground state.", "In an intermetallic compound, boride, carbide or silicide of a transition metal, the gap in r²SCAN can be too wide as well as too narrow."], "values": {"r²SCAN_gap_without_the_coupling_eV": 0.75, "r²SCAN_gap_with_the_coupling_eV": 0.74, "valence_top_at": "Γ", "conduction_bottom_at": "X", "valence_split_off_energy_eV": 0.035, "valence_spin_splitting_meV": 0, "conduction_spin_splitting_meV": 0, "conduction_spin_splitting_coefficient_α_eV_Å": 0.08}, "structure": {"cell": {"a": 5.619}, "sites": [["Ti", "4a", 0, 0, 0], ["Ni", "4c", 0.25, 0.25, 0.25], ["Ge", "4b", 0.5, 0.5, 0.5]], "relaxed_in": "r²SCAN", "starting_structure": "a calculated one from the Alexandria database"}, "ground_state": {"method": "r²SCAN", "program": "dft", "energy_above_hull_meV_per_atom": 0, "magnetic_order": "none"}, "notes_on_the_results": {"notes": ["Without the coupling, the valence edge at Γ is a threefold level. With it, the edge there is fourfold, counting spins, and a twofold level lies 35 meV lower, which is the split-off energy.", "Without the coupling, the conduction edge isn't a threefold level that lies clear of the other bands, so it gets no split-off energy.", "Spins at the valence edge: the band's two branches lie within 1 meV of each other. At Γ the level is fourfold, or nearly, so no one linear coefficient describes it.", "Spins at the conduction edge: the band's two branches lie within 1 meV of each other. Near X they part by 2αk, with a linear coefficient α of 0.08 eV Å across [1 0 0] and next to nothing along it. The spins turn the opposite way to k as k goes round the point, in Dresselhaus's pattern. Their component along any one axis makes up at most 50% of their squared length, with each direction of k weighted by its splitting squared. The points that are equivalent to it, or nearly, have other axes, and over them all the share is 33%. Rashba's pattern makes up 0% of the spins' squared length, with the same weights."]}, "run_times": {"this_property": ["r²SCAN+SOC single point with band energies (3 atoms, 7×7×7 k-mesh, with a search for the band edges over many further k-points): 10 s on 4 vCPUs (AMD EPYC)."]}}